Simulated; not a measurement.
{"formula": "BaCaMgZn", "space_group": "F-43m", "property": "relaxed structure and formation energy", "method": {"name": "r²SCAN", "program": "dft", "known_error": "On alloys and other crystals with few anions or none in our tests, it missed measured formation enthalpies by 0.05 eV per atom and volumes by 1.5% on average. Its competing phases and elements may have used any of our builds. Put on one zero, their energies agreed within 0.13 meV per atom in nine of ten, but about one magnetic run in fifty ended in another state."}, "notes": ["A learned potential took the relaxation's first steps, and DFT finished it. No distortion of lower symmetry was looked for, except any that an order of spins or orbitals brings, so the crystal may be unstable against one.", "The hull is built from a list of measured and predicted phases of these elements, in the same method. Most of those were relaxed by a learned potential and then loosely by DFT, which in a few left the potential's cell as it was.", "The states at the Fermi level are averaged over about 0.1 eV.", "Our list of phases has no other structure of this formula, so none was compared."], "values": {"formation_energy_eV_per_atom": -0.061, "energy_above_hull_meV_per_atom": 107, "cohesive_energy_eV_per_atom": 1.89, "band_gap_eV": 0.0, "states_at_fermi_level_per_eV_per_atom": 0.8, "unenhanced_sommerfeld_coefficient_mJ_per_K2_per_mol_of_atoms": 1.9, "density_g_per_cm3": 3.39, "volume_Å3_per_atom": 32.67, "magnetic_order": "none", "dimensions_of_bonding": 3, "is_polar": false, "nearest_neighbours_Å": {"Ba–Mg": 3.49, "Ba–Zn": 3.49, "Ca–Mg": 3.49}, "neighbours": {"Ba": "4 Mg at 3.49 Å, 4 Zn at 3.49 Å and 6 Ca at 4.03 Å", "Ca": "4 Mg at 3.49 Å, 4 Zn at 3.49 Å and 6 Ba at 4.03 Å", "Mg": "4 Ca at 3.49 Å and 4 Ba at 3.49 Å", "Zn": "4 Ba at 3.49 Å and 4 Ca at 3.49 Å"}, "lowest_mixture_of_other_formulas": [{"formula": "CaMg2", "space_group": "P6_3/mmc", "share_of_atoms": 0.375, "formation_energy_eV_per_atom": -0.131, "structure_is_from": "the Materials Project"}, {"formula": "CaZn2", "space_group": "Imma", "share_of_atoms": 0.375, "formation_energy_eV_per_atom": -0.318, "structure_is_from": "the Materials Project"}, {"formula": "Ba", "share_of_atoms": 0.25}], "energy_above_that_mixture_meV_per_atom": 107}, "structure": {"cell": {"a": 8.055}, "sites": [["Ba", "4a", 0, 0, 0], ["Ca", "4b", 0.5, 0.5, 0.5], ["Mg", "4c", 0.25, 0.25, 0.25], ["Zn", "4d", 0.75, 0.75, 0.75]], "relaxed_in": "r²SCAN", "before_relaxation": {"source": "a calculated one from the Alexandria database", "space_group": "F-43m", "cell": {"a": 8.069}, "sites": [["Ba", "4a", 0, 0, 0], ["Ca", "4b", 0.5, 0.5, 0.5], ["Mg", "4c", 0.25, 0.25, 0.25], ["Zn", "4d", 0.75, 0.75, 0.75]]}}, "notes_on_the_results": {"notes": ["The formation energy is relative to bcc Ba, fcc Ca, hcp Mg and hcp Zn.", "No lower state came from starting with parallel or opposed spins. The first, coarse run had moments, which died in the relaxation."]}, "run_times": {"relaxation_and_ground_state": ["The learned potential PET-MAD, first guess at the structure, which DFT may not use (4 atoms): 15 s on 4 vCPUs (AMD EPYC).", "r²SCAN single point, 6 runs: from 7 s (4 atoms, 6×6×6 k-mesh, spin-polarised, light settings) to 24 s (8 atoms, 108 k-points, spin-polarised, light settings) on 4 vCPUs (Intel Xeon), summing to 85 s.", "r²SCAN relaxation, 3 runs (4 atoms): from 9 s (7×7×7 k-mesh, spin-polarised, 2 steps) to 25 s (12×12×12 k-mesh, 4 steps) on 4 vCPUs (Intel Xeon), summing to 57 s.", "r²SCAN single point with band energies (4 atoms, 7×7×7 k-mesh, bands at 72 k-points): 20 s on 4 vCPUs (Intel Xeon).", "Together these used 12 vCPU-minutes."]}}